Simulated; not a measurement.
{"formula": "Cr2VTe4", "space_group": "C2/m", "property": "magnetocrystalline anisotropy and orbital moments", "method": {"name": "r²SCAN with spin–orbit coupling, in the projected form, by second variation, summed by tetrahedra, without the spins' canting", "program": "dft", "known_error": "On 20 ferromagnetic metals in our tests, given their measured structures and orders, it had the measured easy direction for 16 and the anisotropy constant within a factor of two for 10, but another order can reverse its sign. r²SCAN has no unique form for spins that can tilt. On 60 random magnets with small cells, in the DFT code but with smearing, older PAW data and coarser k-meshes, the spin–orbit part in its multicollinear form, which we trust less, differed from the projected form's by a median of 21%, and had the other sign for 6."}, "notes": ["These values belong to the calculated collinear order, which may well not be the real one, and another order would have others.", "The anisotropy field is 2K/M, the magnetic hardness is √(K/μ₀M²), and the bound on the energy product is for a coercivity as large as that field.", "The anisotropy is for 0 K, and includes the dipolar energy. We haven't tested the orbital moments against measurements.", "An element's sites are numbered as they come in the structure.", "The remaining notes are on the crystal's structure and ground state.", "r²SCAN can give a metal moments that are too large, or that the real one lacks, and can choose the wrong order."], "structure": {"cell": {"a": 14.278, "b": 4.003, "c": 6.978, "beta": 118.42}, "sites": [["Cr", "4i", 0.2601, 0, 0.2751], ["V", "2a", 0, 0, 0], ["Te", "4i", 0.1244, 0, 0.4524], ["Te", "4i", 0.3679, 0, 0.0285]], "relaxed_in": "r²SCAN", "starting_structure": "a calculated one from the Materials Project"}, "values": {"anisotropy_constant_MJ_per_m3": 0.73, "anisotropy_energy_meV_per_magnetic_atom": 0.27, "easy_axis": "[1 0 0.52]", "hard_axis": "[0.12 0 1]", "direction_is_clear_of_the_k_point_error": true, "anisotropy_field_T": 3.1, "magnetic_hardness_parameter": 1.6, "bound_on_the_energy_product_kJ_per_m3": 71, "spin_magnetisation_T": 0.6, "orbital_moments_μB": {"spins along [1 0 0.52]": {"Cr": 0.019, "V": -0.035, "Te1": 0.026, "Te2": 0.021}, "spins along b": {"Cr": 0.021, "V": -0.026, "Te1": 0.025, "Te2": 0.027}}}, "ground_state": {"method": "r²SCAN", "program": "dft", "energy_above_hull_meV_per_atom": 0, "magnetic_order": "ferromagnetic"}, "notes_on_the_results": {"notes": ["Spin–orbit coupling is added to the collinear state by second variation. In r²SCAN the spin moments within atomic spheres are Cr 3.31, V 2.45, Te1 −0.20, Te2 −0.15 μB. The magnetic atoms are taken to be those of Cr and V.", "The easiest direction is [1 0 0.52]. Spins along b cost 0.265 meV per magnetic atom more, and along [0.12 0 1], the hardest, 0.481. The barrier between the first two is K = 0.73 MJ/m³, to within about 0.04 from the k-points and how they are summed.", "In meV per magnetic atom, the energy along b less that along [1 0 0.52] is made of +0.262 from spin–orbit coupling in second variation with smearing, +0.004 from removing the smearing and +0.000 from the dipolar fields between the atoms (without a sample's shape). Half the change in each element's spin–orbit energy is Cr +0.032, V +0.009, Te +0.260. That splits what two elements cause together equally between them, and would add up to the first part if second order were exact.", "Orbital moments are means over a site's atoms, projected on orthogonalised (Löwdin) atomic orbitals, in second variation, and positive where parallel to the atom's spin.", "The dipolar part is summed over the spin density of the run without spin–orbit coupling. It leaves out each atom's field on itself, taking an atom to be all the points that lie nearest to it.", "In its projected form, r²SCAN sees the spin density only along the direction that is being tested, so a tilt of the spins away from that direction has no exchange field. Symmetry lets the spins cant when they lie along some of these directions. The projected form leaves out the energy of that canting, which can exceed the whole anisotropy, and reverse its sign.", "The finest k-mesh has 6,561 points. The directions' energies are summed on it by tetrahedra, which have no smearing but converge more slowly with the k-mesh. The density, the spin and orbital moments and the elements' shares have a Gaussian smearing of 0.1 eV. The PAW data and the cutoff, of 528 eV, are the defaults of the DFT code.", "The remaining notes are on the crystal's structure and ground state.", "An estimate puts this formula's other structure higher. It rests on a stored DFT result in the DFT code's r²SCAN+rVV10, shifted by a fit to the scale of the DFT code's r²SCAN. Only the shift depends on a structure that a learned potential relaxed."]}, "run_times": {"this_property": ["r²SCAN single point (7 atoms, 243 k-points, spin-polarised): 2.7 min on 4 vCPUs (Intel Xeon).", "NumPy and SciPy, dipolar sum over the spin density: 12 s on 4 vCPUs (Intel Xeon).", "r²SCAN single point with force-theorem magnetic anisotropy, continued from the converged state, 2 runs (7 atoms, 243 k-points, spin-polarised): 12 min (1,944-point k-mesh for the non-self-consistent bands) and 21 min (6,561-point k-mesh for the non-self-consistent bands) on 4 vCPUs (Intel Xeon).", "Together these used 2.4 vCPU-hours."]}}